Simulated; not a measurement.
{"formula": "Tl3OsCl7", "space_group": "Cm", "property": "band gap", "method": {"name": "HSE06, without phonons or spin–orbit coupling", "program": "dft", "known_error": "In our one test on a magnet of a 4d or 5d metal HSE06's gap was about 2 eV wider than the measured one, and in 44 magnetic insulators of 3d metals it missed by 0.7 eV on average."}, "notes": ["Whether the gap is direct is judged in the zone of the magnetic cell, which is twice as large as the crystal's primitive cell and folds its bands.", "Spin–orbit coupling, which is left out, may change this gap.", "The remaining notes are on the crystal's structure and ground state.", "The magnetic orders were compared without spin–orbit coupling, which is strong on Os, and can change which is lowest.", "r²SCAN+rVV10 can choose the wrong magnetic order, or give one to a crystal that really has none."], "caution": "The crystal's structure or ground state is in some doubt; see the notes after the results.", "values": {"band_gap_eV": 1.27, "gap_type": "indirect", "least_direct_gap_eV": 1.38, "band_gap_with_spin_orbit_eV": null}, "structure": {"cell": {"a": 9.476, "b": 9.767, "c": 7.36, "beta": 112.76}, "sites": [["Tl", "2a", 0, 0, 0], ["Tl", "4b", 0.0223, 0.2545, 0.4435], ["Os", "2a", 0.5132, 0, 0.9332], ["Cl", "2a", 0.372, 0, 0.1359], ["Cl", "2a", 0.6519, 0, 0.7301], ["Cl", "2a", 0.9593, 0, 0.6062], ["Cl", "4b", 0.1769, 0.3288, 0.1234], ["Cl", "4b", 0.3563, 0.1715, 0.739]], "relaxed_in": "r²SCAN+rVV10", "starting_structure": "a calculated one from the Alexandria database"}, "ground_state": {"method": "r²SCAN+rVV10", "program": "dft", "energy_above_hull_meV_per_atom": 86, "band_gap_eV": 0.27, "band_gap_with_spin_orbit_eV": 0.23, "magnetic_order": "antiferromagnetic"}, "notes_on_the_results": {"notes": ["HSE06 with spin–orbit coupling isn't set up here for magnets. The change that the coupling makes in r²SCAN+rVV10 would leave a gap of 1.23 eV, but what it does to this partly filled shell there needn't hold in HSE06.", "The remaining notes are on the crystal's structure and ground state.", "The crystal's relaxation moved far from the starting structure."]}, "run_times": {"this_property": ["HSE06 single point with band energies (22 atoms, 18 k-points, bands at 5 k-points, spin-polarised): 2.1 min on 32 vCPUs (Intel Xeon)."]}}